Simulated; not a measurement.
{"formula": "K2PbUTe4", "space_group": "P2/m", "property": "magnetic ground state among collinear orders", "method": {"name": "r²SCAN+rVV10", "program": "dft", "known_error": "On compounds of Ce, Yb and the actinides in our tests, it told rightly whether a magnet has a net moment or is an antiferromagnet in 29 of 41, and gave moments to 30 of 43 that have no magnetic order. Its competing phases and elements may have used any of our builds. Put on one zero, their energies agreed within 0.13 meV per atom in nine of ten, but about one magnetic run in fifty ended in another state."}, "notes": ["The moments are spins alone, and a site's is that within a sphere whose radius is about 0.4 of its atom's shortest bond.", "A label such as Te1 counts that element's sites, in the structure's order.", "The values with spin–orbit coupling rest on a further run, with no atom moved and the spins started along c. All the others leave it out. A small change in an actinide's spin doesn't show that the coupling matters little.", "A partly filled 5f shell has several states in r²SCAN, and a calculation can end in one that is up to 0.1 eV per atom above the lowest, with another gap and another ranking of the magnetic orders.", "The moments on uranium are the spins alone, without the orbital moment, which opposes the spin and is usually as large or larger. The real moments on uranium, and their order, may be quite different, or they may vanish.", "With moments on an open 5f shell, the gap in r²SCAN+rVV10 was typically one to two thirds of HSE06's in our tests, both without spin–orbit coupling, which may narrow them.", "With spin–orbit coupling a gap in r²SCAN+rVV10 is usually too narrow, so it needn't be nearer the real one than the gap without."], "caution": "Some of these results are doubtful; see the notes after them.", "structure": {"cell": {"a": 8.001, "b": 4.598, "c": 8.414, "beta": 107.89}, "sites": [["K", "1a", 0, 0, 0], ["K", "1e", 0.5, 0.5, 0], ["Pb", "1f", 0, 0.5, 0.5], ["U", "1g", 0.5, 0, 0.5], ["Te", "2m", 0.2575, 0, 0.715], ["Te", "2n", 0.2746, 0.5, 0.2873]], "relaxed_in": "r²SCAN+rVV10", "starting_structure": "a calculated one from the Alexandria database"}, "values": {"magnetic_order": "antiferromagnetic", "kind_of_order_is_decided_in_this_method": true, "net_moment_μB_per_formula_unit": 0.0, "site_moments_μB": {"U": [2.17, -2.17], "Te1": [0.06, -0.06], "Te2": [0.05, -0.05]}, "with_spin_orbit": {"sizes_of_spin_moments_μB": {"U": 2.04}}, "without_it_on_the_same_k_points": {"sizes_of_spin_moments_μB": {"U": 2.17}}, "list_of_orders": [{"order": "the ground state's order (spins opposed in none of the U–U pairs at 4.60 Å, all at 8.00 Å and all at 8.41 Å)", "energy_meV_per_magnetic_atom": -1.1}, {"order": "spins opposed in none of the U–U pairs at 4.60 Å, half at 8.00 Å and all at 8.41 Å", "energy_meV_per_magnetic_atom": -0.9}, {"order": "spins opposed in none of the U–U pairs at 4.60 Å, all at 8.00 Å and none at 8.41 Å", "energy_meV_per_magnetic_atom": -0.6}, {"order": "spins opposed in none of the U–U pairs at 4.60 Å, half at 8.00 Å and half at 8.41 Å", "energy_meV_per_magnetic_atom": -0.5}, {"order": "parallel spins", "energy_meV_per_magnetic_atom": 0}, {"order": "spins opposed in all of the U–U pairs at 4.60 Å, none at 8.00 Å and none at 8.41 Å", "energy_meV_per_magnetic_atom": 5.4}]}, "ground_state": {"method": "r²SCAN+rVV10", "program": "dft", "energy_above_hull_meV_per_atom": 0}, "notes_on_the_results": {"notes": ["By their coarse meshes of k-points, the list's energies can be several meV off.", "Spins are parallel out to 4.60 Å, and opposed in all of the U–U pairs at 8.00 Å and in all at 8.41 Å. The spins form alternating (1 0 −1) layers, 6.6 Å apart.", "This is the lowest state found from 13 collinear starts. The list's distances and energies, per U, are from rougher runs with fewer k-points, on the structure relaxed from parallel spins. With the full k-points, and relaxed only where that promised a gain, this state lies 1.0 meV per U below parallel spins. Relaxing this order promised next to no gain, so its structure is the one to which the parallel start relaxed. The list leaves out further states, from −0.5 up."]}}